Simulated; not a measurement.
{"formula": "Zr5Co2Pd2", "space_group": "Cmce", "property": "magnetic ground state among collinear orders", "method": {"name": "r²SCAN", "program": "dft", "known_error": "On metals of V to Ni other than oxides and halides in our tests, it told rightly whether a magnet has a net moment or is an antiferromagnet in 82 of 96, made strong magnets' net moments 14% too large on average, and gave moments to 13 of 22 that have no magnetic order. Its competing phases and elements may have used any of our builds. Put on one zero, their energies agreed within 0.13 meV per atom in nine of ten, but about one magnetic run in fifty ended in another state."}, "notes": ["r²SCAN puts the magnetic metals Cr, Fe and Co too low in energy beside many of their compounds, so one that has been made can seem unstable, most of all where that element is among its competing phases."], "values": {"magnetic_order": "none", "kind_of_order_is_decided_in_this_method": true, "net_moment_μB_per_formula_unit": 0.0}, "structure": {"cell": {"a": 15.233, "b": 6.526, "c": 6.665}, "sites": [["Zr", "4a", 0, 0, 0], ["Zr", "16g", 0.1307, 0.1789, 0.3185], ["Co", "8f", 0, 0.1286, 0.6327], ["Pd", "8d", 0.2197, 0, 0]], "relaxed_in": "r²SCAN", "starting_structure": "a calculated one from the Alexandria database"}, "ground_state": {"method": "r²SCAN", "program": "dft", "energy_above_hull_meV_per_atom": 108}, "notes_on_the_results": {"notes": ["No lower state came from starting with parallel or opposed spins."]}}